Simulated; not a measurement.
{"formula": "K7Ta(SO4)6", "space_group": "R-3", "property": "relaxed structure and formation energy", "method": {"name": "r²SCAN", "program": "dft", "known_error": "On oxides and halides in our tests, it missed measured formation enthalpies by 0.07 eV per atom and volumes by 1% on average. Its competing phases and elements may have used one too. Put on one zero, their energies agreed within 0.13 meV per atom in nine of ten, but about one magnetic run in fifty ended in another state."}, "notes": ["The values with spin–orbit coupling rest on a further run, with no atom moved. All the others leave it out.", "The hull is built from a list of measured and predicted phases of these elements, in the same method. Most of those were relaxed by a learned potential and then loosely by DFT, which in a few left the potential's cell as it was.", "In our tests the cohesive energies of 22 transition metals missed by 0.4 eV per atom on average, and a compound carries its elements' errors in proportion.", "A label such as K1 counts that element's sites, in the structure's order.", "The formation energy is relative to bcc K, bcc Ta, orthorhombic S₈ and O₂ molecules.", "Our list of phases has no other structure of this formula, so none was compared.", "In a wide-gap oxide of Ti, V, Nb, Ta, Mo or W, the gap in r²SCAN is typically 0 to 15% below the measured edge of absorption, by our tests.", "With spin–orbit coupling a gap in r²SCAN is usually too narrow, so it needn't be nearer the real one than the gap without."], "structure": {"cell": {"a": 15.257, "c": 9.233}, "sites": [["K", "3a", 0, 0, 0], ["K", "18f", 0.0639, 0.2834, 0.1149], ["Ta", "3b", 0, 0, 0.5], ["S", "18f", 0.0335, 0.1914, 0.7243], ["O", "18f", -0.0109, 0.1528, 0.8671], ["O", "18f", -0.0044, 0.7385, 0.3352], ["O", "18f", 0.0153, 0.9028, 0.3779], ["O", "18f", 0.1028, 0.5784, 0.389]], "relaxed_in": "r²SCAN", "before_relaxation": {"source": "a measured one from the Crystallography Open Database", "space_group": "R-3", "cell": {"a": 14.969, "c": 9.283}, "sites": [["K", "3a", 0, 0, 0], ["K", "18f", 0.0579, 0.2746, 0.1279], ["Ta", "3b", 0, 0, 0.5], ["S", "18f", 0.0321, 0.1912, 0.7248], ["O", "18f", 0.0022, 0.1482, 0.8669], ["O", "18f", 0.0137, 0.7484, 0.3134], ["O", "18f", 0.0167, 0.9022, 0.3789], ["O", "18f", 0.0918, 0.5662, 0.3719]]}}, "values": {"formation_energy_eV_per_atom": -1.986, "energy_above_hull_meV_per_atom": 0, "cohesive_energy_eV_per_atom": 4.61, "band_gap_eV": 4.15, "gap_is_direct": true, "least_direct_gap_eV": 4.15, "density_g_per_cm3": 2.76, "volume_Å3_per_atom": 16.33, "magnetic_order": "none", "formation_energy_with_spin_orbit_eV_per_atom": -1.985, "band_gap_with_spin_orbit_eV": 4.02, "least_direct_gap_with_spin_orbit_eV": 4.03, "dimensions_of_bonding": 3, "is_polar": false, "nearest_neighbours_Å": {"S–O": 1.46, "Ta–O": 1.97, "K–O": 2.67}, "neighbours": {"K1": "6 O at 2.71 Å [KO₆ octahedron, angles 79 to 101°]", "K2": "6 O at 2.67 to 2.87 Å [KO₆ octahedron, angles 75 to 124°]", "Ta": "6 O at 1.97 Å [TaO₆ octahedron]", "S": "4 O (3 at 1.46 and 1 at 1.56 Å)", "O1": "1 S at 1.46 Å and 3 K (1 at 2.71, 1 at 2.77 and 1 at 2.87 Å)", "O2 and O4": "1 S at 1.46 Å and 2 K at 2.67 to 2.78 Å", "O3": "1 S at 1.56 Å and 1 Ta at 1.97 Å (S–O–Ta 149°)"}, "lowest_mixture_of_other_formulas": [{"formula": "K2S2O7", "space_group": "C2/c", "share_of_atoms": 0.724, "formation_energy_eV_per_atom": -1.808, "structure_is_from": "the Materials Project"}, {"formula": "K2SO4", "space_group": "Pnma", "share_of_atoms": 0.184, "formation_energy_eV_per_atom": -2.047, "structure_is_from": "the Materials Project"}, {"formula": "Ta2O5", "space_group": "C2/c", "share_of_atoms": 0.092, "formation_energy_eV_per_atom": -3.09, "structure_is_by_analogy": true}], "energy_above_that_mixture_meV_per_atom": -16}, "measured": ["Measured at an unlisted temperature: a = 14.969 Å and c = 9.283 Å (Acta Chemica Scandinavica 44, 328, 1990; COD 1539847). The relaxed volume is 3.3% larger. In the measured cell, the relaxed fractional coordinates put the farthest atom 0.31 Å from its measured place. One K atom's 6 nearest O in the measured crystal lie at a mean of 2.53 Å, and in the relaxed one the same atoms lie at a mean of 2.71 Å. Either the calculation or the measurement may be at fault, since published coordinates are often much less sure than the cell.", "Measured: volume 15.80 Å³/atom (diffraction)."], "notes_on_the_results": {"notes": ["DFT reaches this structure both by itself and after a learned potential has taken the relaxation's first steps. No distortion of lower symmetry was looked for, except any that an order of spins or orbitals brings, so the crystal may be unstable against one.", "Through its 6 O, Ta shares corners with 6 S. Through its 4 O, S shares a corner with 1 Ta. That count leaves out K.", "The relaxed crystal is itself among the listed phases, one from the Materials Project, and the Materials Project or the COD lists a sample in its space group.", "No moments survive from a start with parallel spins.", "The band gap is direct, at the zone-boundary point k = (0.5, 0.5, 0). The conduction bands are as low at the zone-boundary point k = (0, 1, 0.5), to within 0.01 eV. Here k is in the reciprocal axes of the conventional cell."]}, "run_times": {"relaxation_and_ground_state": ["The learned potential PET-MAD, first guess at the structure, which DFT may not use (38 atoms): 24 s on 4 vCPUs (AMD EPYC).", "r²SCAN single point, 3 runs (38 atoms): from 9 s (3×3×3 k-mesh, spin-polarised) to 14 s (4×4×4 k-mesh) on 16 vCPUs (AMD EPYC), summing to 36 s.", "r²SCAN single point (38 atoms, 3×3×3 k-mesh): 23 s on 4 vCPUs (AMD EPYC).", "r²SCAN relaxation, 2 runs (38 atoms, 3×3×3 k-mesh): 12 s (6 steps) and 19 s (8 steps) on 16 vCPUs (AMD EPYC).", "r²SCAN single point with band energies, 2 runs (38 atoms, 3×3×3 k-mesh): 13 s (bands at 32 k-points) and 23 s (bands at 52 k-points) on 16 vCPUs (AMD EPYC).", "r²SCAN+SOC single point with band energies, 2 runs (38 atoms, 3×3×3 k-mesh): 27 s (bands at 11 k-points) and 37 s (with a search for the band edges over many further k-points) on 16 vCPUs (AMD EPYC).", "Together these used 48 vCPU-minutes."]}}